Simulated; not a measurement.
{"formula": "C17H14ClFN2O", "space_group": "P-1", "property": "refractive index and optical absorption", "method": {"name": "r²SCAN+rVV10 by independent particles, moved to HSE06's gap, without excitons, local fields, phonons or spin–orbit coupling", "program": "dft", "known_error": "In our tests on three crystals of molecules or rare-gas atoms the refractive index was 6 to 9% too high, partly because their relaxed cells are denser than the measured ones."}, "notes": ["Local fields, which are strong in a molecule or a molecular ion, would lower the index most along its bonds, and can halve the birefringence, though they hardly changed a carbonate's.", "The onsets rest on HSE06's gap, which is too narrow in such crystals, and leave out excitons, which lower a real edge and so take back much of that error, or reverse it. In our two tests, that gap lay 0.3 and 0.4 eV above the measured edge of absorption.", "Coordinates of k are in the reciprocal axes of the conventional cell.", "The remaining notes are on the crystal's structure and ground state.", "In a crystal of molecules, the gap in r²SCAN+rVV10 was typically 35 to 45% narrower than by G₀W₀ in our tests."], "caution": "Some of these results are doubtful; see the notes after them.", "structure": {"cell": {"a": 7.834, "b": 9.519, "c": 10.489, "alpha": 71.24, "beta": 73.47, "gamma": 78.96}, "sites": [["C", "2i", 0.021, 0.164, 0.0961], ["C", "2i", 0.0236, 0.4289, 0.7269], ["C", "2i", 0.0445, 1.0027, 0.321], ["C", "2i", 0.051, 0.41, 0.2992], ["C", "2i", 0.0983, 0.0689, 0.6719], ["C", "2i", 0.1028, 0.1216, 0.2069], ["C", "2i", 0.1201, 0.9072, 0.8997], ["C", "2i", 0.1802, 0.0212, 0.7819], ["C", "2i", 0.2465, 0.2088, 0.2039], ["C", "2i", 0.3526, 0.3874, 0.9908], ["C", "2i", 0.3443, 0.546, 0.3708], ["C", "2i", 0.3675, 0.6026, 0.7787], ["C", "2i", 0.3986, 0.229, 0.072], ["C", "2i", 0.4134, 0.4029, 0.4337], ["C", "2i", 0.4204, 0.6113, 0.2329], ["C", "2i", 0.4346, 0.4583, 0.8466], ["C", "2i", 0.4425, 0.6716, 0.6412], ["H", "2i", 0.0644, 0.2562, 0.006], ["H", "2i", 0.0477, 0.3987, 0.6311], ["H", "2i", 0.0639, 0.6449, 0.1893], ["H", "2i", 0.1081, 0.966, 0.4072], ["H", "2i", 0.1435, 0.1594, 0.5811], ["H", "2i", 0.1521, 0.4164, 0.7534], ["H", "2i", 0.1827, 0.8742, 0.9862], ["H", "2i", 0.2335, 0.607, 0.4276], ["H", "2i", 0.2945, 0.1617, 0.2985], ["H", "2i", 0.2526, 0.6578, 0.8367], ["H", "2i", 0.3571, 0.3506, 0.5421], ["H", "2i", 0.4067, 0.1475, 0.0172], ["H", "2i", 0.3859, 0.7822, 0.5916], ["H", "2i", 0.5289, 0.2195, 0.0948], ["O", "2i", -0.0058, 0.6838, 0.5886], ["N", "2i", 0.1723, 0.3667, 0.1932], ["N", "2i", 0.2293, 0.4613, 0.0636], ["Cl", "2i", 0.3643, 0.1054, 0.7727], ["F", "2i", 0.348, 0.7498, 0.1734]], "relaxed_in": "r²SCAN+rVV10", "starting_structure": "a measured one from the Crystallography Open Database"}, "values": {"refractive_index_at_long_wavelengths": 1.81, "electronic_permittivity": 3.29, "refractive_index_at_589_nm": 1.89, "refractive_index_at_589_nm_by_polarisation": {"at 42° from b": 1.73, "at 49° from b": 1.77, "at 43° from c": 2.14}, "birefringence_at_long_wavelengths": 0.311, "birefringence_at_589_nm": 0.408, "abbe_number": 13, "onset_of_direct_absorption_at_1_per_μm_eV": 3.71, "onset_above_band_gap_eV": 0.03, "onset_of_direct_absorption_at_10_per_μm_eV": 3.71, "direct_absorption_at_589_nm_per_μm": 0, "efficiency_of_an_ideal_solar_cell_0.5_μm_thick_by_direct_absorption_percent": 0.5}, "ground_state": {"method": "r²SCAN+rVV10", "program": "dft", "energy_above_hull_meV_per_atom": 278, "magnetic_order": "none"}, "notes_on_the_results": {"notes": ["Every transition is moved up by 0.78 eV, which makes the least direct gap 3.71 eV, as in HSE06. The band gap in HSE06 is 3.68 eV, and without phonons nothing is absorbed between the two.", "The transition across r²SCAN+rVV10's least direct gap, at the zone-boundary point k = (0, 0, 0.5), is forbidden or nearly so: its Kane energy 2|p|²/m is under 0.01 eV. The first transition at that point whose mean Kane energy is 1 eV or more lies 0.05 eV higher. But absorption is strong just above that gap, so the transition across the least direct gap doesn't describe the edge.", "Some polarisation reaches 1 per μm at 3.71 eV, but from 4.17 to 4.33 eV none does, and only at 4.37 eV do they all. The first polarisation lies at 44° from c and the last at 25° from c, 54° apart. In between, the strongest absorption falls back to 0.00 per μm, at 4.17 eV.", "Up to 11 eV, the mean ε₂, smoothed by 0.1 eV, has peaks of 7.0 at 3.8 eV, 1.6 at 4.9 eV, 4.3 at 6.0 eV and 1.8 at 6.9 eV.", "A weaker band lies below the main absorption, and the onset at 1 per μm may be either's.", "The remaining notes are on the crystal's structure and ground state.", "Its volume ends 9% smaller than in the measured structure from which it began. The calculation leaves out thermal and zero-point expansion."]}, "run_times": {"this_property": ["HSE06 single point with band energies (72 atoms, 18 k-points, bands at 10 k-points): 64 s on 32 vCPUs (Intel Xeon).", "r²SCAN+rVV10 single point with independent-particle optics (72 atoms, 36 k-points, 284 bands, k·p interpolation between the k-points): 93 s on 16 vCPUs (Intel Xeon).", "r²SCAN+rVV10 single point with independent-particle optics (72 atoms, 36 k-points, 1 k-point for the optics, 100 empty bands): 83 s on 16 vCPUs (Intel Xeon).", "Together these used 81 vCPU-minutes."]}}